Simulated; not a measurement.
{"formula": "AuInZrS3", "space_group": "Cmcm", "property": "refractive index and optical absorption", "method": {"name": "r²SCAN by independent particles, moved to HSE06's gap, without excitons, local fields, phonons or spin–orbit coupling", "program": "dft", "known_error": "In our tests on 54 crystals with direct gaps over 1.2 eV, it missed the refractive index measured below the gap by 3% on average, while Abbe numbers were about a quarter too high, and absorption near the edge was often only half the measured."}, "notes": ["If p, d or f levels of Au form a band edge, spin–orbit coupling mixes them, which can shrink the spread between polarisations.", "Coordinates of k are in the reciprocal axes of the conventional cell."], "caution": "The crystal's structure or ground state is in some doubt; see the notes after the results.", "structure": {"cell": {"a": 3.697, "b": 14.765, "c": 10.046}, "sites": [["Au", "4c", 0, 0.3187, 0.25], ["In", "4c", 0, 0.6782, 0.25], ["Zr", "4a", 0, 0, 0], ["S", "4c", 0, 0.045, 0.25], ["S", "8f", 0, 0.3805, 0.0288]], "relaxed_in": "r²SCAN", "starting_structure": "a calculated one from the Open Quantum Materials Database"}, "values": {"refractive_index_at_long_wavelengths": 4.13, "electronic_permittivity": 17.1, "refractive_index_at_589_nm": 3.31, "refractive_index_at_589_nm_by_polarisation": {"along a": 3.54, "along b": 3.15, "along c": 3.44}, "birefringence_at_long_wavelengths": 0.764, "birefringence_at_589_nm": 0.396, "abbe_number": null, "onset_of_direct_absorption_at_1_per_μm_eV": 0.87, "onset_above_band_gap_eV": 0.26, "onset_of_direct_absorption_at_10_per_μm_eV": 1.03, "direct_absorption_at_589_nm_per_μm": 55, "efficiency_of_an_ideal_solar_cell_0.5_μm_thick_by_direct_absorption_percent": 16.3}, "ground_state": {"method": "r²SCAN", "program": "dft", "energy_above_hull_meV_per_atom": 105, "magnetic_order": "none"}, "notes_on_the_results": {"notes": ["Every transition is moved up by 0.34 eV, which makes the least direct gap 0.86 eV, as in HSE06. The band gap in HSE06 is 0.61 eV, and without phonons nothing is absorbed between the two.", "The transition across r²SCAN's least direct gap, at a point near k = (0.4, 1, 0.44), is allowed: its Kane energy 2|p|²/m is 1.99 eV, as a mean over polarisations (4.2 along a, 1.6 along b and 0.19 along c). That is summed over the 2 transitions within about 0.03 eV of the lowest. Another strong transition lies only 0.07 eV higher, and isn't counted.", "Some polarisation reaches 1 per μm at 0.86 eV, and at 0.97 eV all of them do, a spread of 0.10 eV. By axis, it is first reached at 0.86 eV along a, 0.86 eV along b and 0.97 eV along c.", "Up to 8 eV, the mean ε₂, smoothed by 0.1 eV, has peaks of 18 at 1.2 eV, 18 at 1.9 eV, 9.3 at 3.0 eV and 7.8 at 5.9 eV.", "Light of 589 nm lies above the direct gap, so the index there is the real part of a complex one, which we haven't tested and which can change fast with the wavelength. The mean index doesn't rise from 656 nm to 486, where it is 3.68 and 2.27, so it has no Abbe number.", "Sunlight (AM1.5G) offers 61.7 mA/cm² above the band gap of 0.61 eV, of which a film 500 nm thick on a mirror, with no reflection at its front, absorbs 52.1 by direct transitions. With only the radiative loss of a perfect absorber with that gap, a film's efficiency would be 16.3%.", "The onsets share the error of HSE06's gap. In our tests on 27 semiconductors to which it gave under 1 eV, HSE06 missed the measured gap by 0.2 eV on average.", "The remaining notes are on the crystal's structure and ground state.", "In r²SCAN, a gap as narrow as this crystal's is often half the real one, or less."]}, "run_times": {"this_property": ["HSE06 single point with band energies, 3 runs (12 atoms, 81 k-points): from 39 s (bands at 21 k-points) to 42 s (bands at 20 k-points) on 16 vCPUs (AMD EPYC), summing to 2.0 min.", "r²SCAN single point with independent-particle optics (12 atoms, 120 k-points, 60-point k-mesh for the optics, 124 bands, k·p interpolation between the k-points): 49 s on 4 vCPUs (AMD EPYC).", "r²SCAN single point with independent-particle optics (12 atoms, 120 k-points, 1 k-point for the optics, 28 empty bands): 20 s on 4 vCPUs (AMD EPYC).", "Together these used 37 vCPU-minutes."]}}